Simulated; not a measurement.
{"formula": "K3GdNb2O8", "space_group": "P-3m1", "property": "effective masses", "method": {"name": "r²SCAN without spin–orbit coupling or phonons, as the bare bands' conductivity masses, averaged over each edge's carriers at 300 K", "program": "The DFT code and BoltzTraP2 26.3.1", "known_error": "We have no test on magnets or on bands as narrow as its holes', whose masses depend strongly on the functional, and whose real carriers often hop as small polarons."}, "notes": ["A carrier's mass is the harmonic mean over directions.", "The distance to the next band is the least at one k-point, among the states within 0.1 eV of the edge.", "A density-of-states mass is that of one band with both spins which would hold as many carriers.", "Spin–orbit coupling on its heavy atoms can change the masses markedly.", "The moments are held in their order, which a real crystal may have lost at 300 K. Another order, even of nearly the same energy, can halve or double a heavy mass.", "The remaining notes are on the crystal's structure and ground state.", "In a wide-gap oxide of Ti, V, Nb, Ta, Mo or W, the gap in r²SCAN is typically 0 to 15% below the measured edge of absorption, by our tests.", "r²SCAN can choose the wrong magnetic order, or give one to a crystal that really has none."], "caution": "Some of these results are doubtful; see the notes after them.", "values": {"electron_mass_mₑ": 1.1, "electron_masses_by_direction_mₑ": {"in the ab plane": 0.92, "along c": 2.0}, "electron_density_of_states_mass_mₑ": 1.1, "effective_density_of_conduction_states_at_300_K_per_cm3": 3e+19, "conduction_bottom_at": "Γ", "distance_to_the_next_conduction_band_of_its_spin_eV": 0.0, "distance_to_the_conduction_bottom_of_the_other_spin_eV": 0.22, "hole_mass_mₑ": 5.2, "hole_masses_by_direction_mₑ": {"in the ab plane": 4.6, "along c": 6.9}, "hole_density_of_states_mass_mₑ": 13, "effective_density_of_valence_states_at_300_K_per_cm3": 1.2e+21, "valence_top_at": "M", "distance_to_the_next_valence_band_of_its_spin_eV": 0.0, "distance_to_the_valence_top_of_the_other_spin_eV": 0.0}, "structure": {"cell": {"a": 6.142, "c": 7.634}, "sites": [["K", "1a", 0, 0, 0], ["K", "2d", "1/3", "2/3", 0.3359], ["Gd", "1b", 0, 0, 0.5], ["Nb", "2d", "1/3", "2/3", 0.7761], ["O", "2d", "1/3", "2/3", 0.0108], ["O", "6i", 0.1708, 0.8292, 0.6828]], "relaxed_in": "r²SCAN", "starting_structure": "a calculated one, made by putting other elements into a structure from the Materials Project or the Crystallography Open Database and relaxing it with the learned potential PET-OMat"}, "ground_state": {"method": "r²SCAN", "program": "dft", "energy_above_hull_meV_per_atom": 31, "magnetic_order": "ferromagnetic", "kind_of_order_is_decided_in_this_method": false}, "notes_on_the_results": {"notes": ["Two bands of one spin meet at the conduction bottom, to within 5 meV.", "The valence band comes within 0.02 eV of its top at Γ too.", "HSE06 puts a band edge in another valley, so the masses may differ from these.", "The remaining notes are on the crystal's structure and ground state.", "The magnetic order is undecided, since the lowest states are too close to rank with confidence.", "The gap depends on the order: in r²SCAN and on the same k-points, another state, with opposed spins and no net moment, has a gap that is 0.09 eV wider."]}, "run_times": {"this_property": ["r²SCAN single point with band energies, 5 runs (14 atoms, 144 k-points, spin-polarised): from 15 s to 52 s (both of those: bands at 320 k-points) on 16 vCPUs, summing to 2.4 min.", "r²SCAN single point with band energies (14 atoms, 144 k-points, bands at 1 k-point, spin-polarised): 15 s on 4 vCPUs (AMD EPYC).", "BoltzTraP2, band interpolation and Boltzmann transport (14 atoms, 21 bands, 486 irreducible k-points): 9 s on 4 vCPUs (AMD EPYC).", "Together these used 40 vCPU-minutes."]}}